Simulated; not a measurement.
{"subject": "Diffusion of the N interstitial along the Σ3 (112)[1-10] symmetric tilt boundary of TiN (rock salt)", "series": ["Interstitials diffusing along the Σ3 (112)[1-10] symmetric tilt boundary of TiN (rock salt), in which the moving element changes", "Diffusion of the N interstitial along grain boundaries of TiN (rock salt), in which the boundary changes"], "method": "Plane-wave PAW r²SCAN, at a cutoff of 510 eV, with no spin–orbit coupling, zero-point energy, tunnelling or entropy. The periodic cell has 240 sites and one defect, 9.5 Å from its images. Its size is fixed, as are the atoms at its second boundary, 13.4 Å away. The perfect crystal's cell has 128 sites, and meshes that are about as dense. A learned potential proposed the defect's forms and the hops between them, some of several atoms at once, within about 4.5 Å of the boundary. An optimiser of ours then relaxed on r²SCAN's forces the forms that might be lowest, and the forms and saddles of the lowest routes, aiming at 0.03 eV/Å, on 4 k-points and with a Gaussian smearing of 0.25 eV. Those runs had no spin. Hops in which atoms pass from site to site in a ring round the cell were left out. Each relaxed hop was traced from end to end, in steps that move no atom by more than about 1 Å, so a short one may have no points but its ends and its top. No frequencies were calculated. Each energy is a single point on 24 k-points, with a search for lower electronic states, extrapolated from a smearing of 0.15 eV. There the program solves a few k-points and interpolates to the rest, and the search's trials take a coarser mesh. The other methods are such single points on r²SCAN's deciding structures, on 24 k-points, scaled to their own volume of TiN: PBEsol (480 eV, lengths × 0.9931) and RPBE (480 eV, lengths × 1.01). Lengths, charges and moments are r²SCAN's. A route is a chain of hops that carries the defect on without end, at least partly along the named direction, and its migration barrier is its highest point over that defect's lowest form. Of the host's atoms only N was sent from site to site, so forms and routes with antisites weren't sought, though any that turned up count. They could raise or lower the barrier. The clean boundary has the crystal's composition, and a strongly bound defect may mean that a real one doesn't. Each migration barrier counts from the lowest state in its own cell, so where the boundary binds the mover it can have a higher one than the crystal and still carry more.", "known_errors": "In random cases without a gap, a second search, twice as hard and on another potential, changed the easiest direction's value by 0.03 eV on average (2% of the mean value), and by over 0.1 eV in 4 of 32, and the other direction's by 0.02 eV on average (1% of the mean value), and by over 0.1 eV in 3 of 32. In tests, mostly of metals' grain boundaries, a new search in a cell of about twice the area changed the easiest direction's value by 0.15 eV on average (8% of the mean value), and by over 0.1 eV in 7 of 12, and the other direction's by 0.13 eV on average (6% of the mean value), and by over 0.1 eV in 3 of 11. One ordered boundary or interface at 0 K isn't a real one, which is more disordered and has many routes.", "lab_check": "Too few measurements could be compared to pass or fail our migration barriers in conducting compounds. The mean error of r²SCAN was 1.56 eV for 3 loosely measured activation energies of guests in films of TiN (205% of their size, with all of ours too high). Such measurements disagree widely, and a film may have open gaps between its grains.", "clean_boundary": {"method": "r²SCAN", "crystal": "rock salt", "sigma": 3, "disorientation_deg": 60.0, "energy_J_m2": 2.389, "excess_volume_A": 0.42, "roomiest_hole_radius_A": 1.92, "roomiest_hole_radius_in_the_bulk_A": 1.83, "repeat_in_coincidence_cells": 1, "found_by": "A search of 555 trials on interatomic potentials, ranked by the learned PET-MAD, varied the grains' slide, the boundary's number of atoms and its repeat, at the crystal's composition. r²SCAN relaxed the lowest candidates, and this is the lowest of those that ended soundly, or the simplest that ties with it."}, "in_the_perfect_crystal": [{"defect": "the N interstitial", "searched": {"PET-MAD": {"starts": 35, "forms": 3, "paths": 204}, "r²SCAN": {"forms": 3, "paths": 4, "further_tops_looked_at": 3}}, "forms": [{"form": "A", "N_atom_farthest_off_a_site": {"neighbours_A": {"N": [1.34]}, "next_atom_beyond_those_A": 1.93, "Voronoi_volume_A3": 7.8, "from_the_nearest_N_site_A": 0.67, "Bader_charge_e": -1.05}, "over_the_lowest_form_eV": {"r²SCAN": 0.0}}, {"form": "B", "N_atom_farthest_off_a_site": {"neighbours_A": {"N": [1.34]}, "next_atom_beyond_those_A": 1.93, "Voronoi_volume_A3": 7.8, "from_the_nearest_N_site_A": 0.67, "Bader_charge_e": -1.05}, "over_the_lowest_form_eV": {"r²SCAN": 0.0}}, {"form": "C", "N_atom_farthest_off_a_site": {"neighbours_A": {"Ti": [1.86, 1.86, 1.86, 1.87], "N": [2.14, 2.14, 2.14, 2.14]}, "next_atom_beyond_those_A": 3.5, "Voronoi_volume_A3": 6.8, "from_the_nearest_N_site_A": 1.83, "Bader_charge_e": -1.23}, "host_atoms_well_off_their_sites": 1, "over_the_lowest_form_eV": {"r²SCAN": 0.64}}], "main_hops": [{"hop": 1, "between_forms": ["B", "C"], "atoms_that_move_A": [["N", 1.34]], "N_at_the_top": {"neighbours_A": {"N": [1.69, 2.25, 2.25, 2.25], "Ti": [1.87, 1.87, 1.87, 2.16]}, "next_atom_beyond_those_A": 3.2, "Voronoi_volume_A3": 6.9, "Bader_charge_e": -1.08}, "top_over_its_two_ends_eV": {"r²SCAN": [1.24, 0.6]}, "top_over_the_lowest_form_eV": {"r²SCAN": 1.24}}], "lowest_route_in_any_direction": {"hops_in_a_repeat": 2, "repeat_A": 3.0, "highest_hop": 1, "migration_barrier_eV": {"r²SCAN": 1.24, "PBEsol": 1.22, "RPBE": 1.18}}}], "at_the_boundary": [{"defect": "the N interstitial", "searched": {"PET-MAD": {"starts": 102, "forms": 37, "paths": 611}, "r²SCAN": {"forms": 9, "paths": 12, "further_tops_looked_at": 13}}, "forms": [{"form": "A", "N_atom_farthest_off_a_site": {"height_A": 0.0, "neighbours_A": {"Ti": [1.9, 1.91, 1.92, 1.92]}, "next_atom_beyond_those_A": 2.57, "Voronoi_volume_A3": 9.0, "from_the_nearest_N_site_A": 2.43, "Bader_charge_e": -1.44}, "host_atoms_well_off_their_sites": 1, "over_the_lowest_form_eV": {"r²SCAN": 0.0}}, {"form": "B", "N_atom_farthest_off_a_site": {"height_A": 0.0, "neighbours_A": {"Ti": [1.96, 2.05, 2.05, 2.05, 2.05], "N": [2.29, 2.3, 2.3]}, "next_atom_beyond_those_A": 3.41, "Voronoi_volume_A3": 8.7, "from_the_nearest_N_site_A": 1.82, "Bader_charge_e": -1.56}, "host_atoms_well_off_their_sites": 1, "over_the_lowest_form_eV": {"r²SCAN": 1.38}}, {"form": "C", "N_atom_farthest_off_a_site": {"height_A": 0.13, "neighbours_A": {"Ti": [1.88, 1.94, 1.98, 1.98]}, "next_atom_beyond_those_A": 2.54, "Voronoi_volume_A3": 9.7, "from_the_nearest_N_site_A": 2.24, "Bader_charge_e": -1.48}, "host_atoms_well_off_their_sites": 2, "over_the_lowest_form_eV": {"r²SCAN": 1.75}}, {"form": "D", "N_atom_farthest_off_a_site": {"height_A": 0.54, "neighbours_A": {"N": [1.3]}, "next_atom_beyond_those_A": 1.82, "Voronoi_volume_A3": 9.8, "from_the_nearest_N_site_A": 0.76, "Bader_charge_e": -0.93}, "over_the_lowest_form_eV": {"r²SCAN": 1.76}}, {"form": "E", "N_atom_farthest_off_a_site": {"height_A": 0.01, "neighbours_A": {"N": [1.38]}, "next_atom_beyond_those_A": 2.03, "Voronoi_volume_A3": 7.8, "from_the_nearest_N_site_A": 0.7, "Bader_charge_e": -1.12}, "over_the_lowest_form_eV": {"r²SCAN": 1.96}}, {"form": "F", "N_atom_farthest_off_a_site": {"height_A": 0.67, "neighbours_A": {"N": [1.41]}, "next_atom_beyond_those_A": 1.95, "Voronoi_volume_A3": 9.2, "from_the_nearest_N_site_A": 1.24, "Bader_charge_e": -1.06}, "host_atoms_well_off_their_sites": 1, "over_the_lowest_form_eV": {"r²SCAN": 2.43}}, {"form": "G", "N_atom_farthest_off_a_site": {"height_A": 0.35, "neighbours_A": {"N": [1.47]}, "next_atom_beyond_those_A": 1.98, "Voronoi_volume_A3": 8.5, "from_the_nearest_N_site_A": 2.01, "Bader_charge_e": -1.05}, "host_atoms_well_off_their_sites": 1, "over_the_lowest_form_eV": {"r²SCAN": 2.87}}, {"form": "H", "N_atom_farthest_off_a_site": {"height_A": 0.4, "neighbours_A": {"N": [1.38]}, "next_atom_beyond_those_A": 1.89, "Voronoi_volume_A3": 8.4, "from_the_nearest_N_site_A": 1.42, "Bader_charge_e": -0.82}, "host_atoms_well_off_their_sites": 1, "over_the_lowest_form_eV": {"r²SCAN": 3.15}}], "main_hops": [{"hop": 1, "between_forms": ["A", "B"], "atoms_that_move_A": [["N", 1.62]], "N_at_the_top": {"height_A": 0.0, "neighbours_A": {"Ti": [1.88, 1.94, 1.94]}, "next_atom_beyond_those_A": 2.33, "Voronoi_volume_A3": 9.5, "Bader_charge_e": -1.48}, "top_over_its_two_ends_eV": {"r²SCAN": [1.66, 0.28]}, "top_over_the_lowest_form_eV": {"r²SCAN": 1.66}}, {"hop": 2, "between_forms": ["B", "D"], "atoms_that_move_A": [["N", 1.46]], "N_at_the_top": {"height_A": 0.0, "neighbours_A": {"N": [1.71], "Ti": [1.98, 1.98, 1.98, 1.98]}, "next_atom_beyond_those_A": 2.37, "Voronoi_volume_A3": 7.8, "Bader_charge_e": -1.36}, "top_over_its_two_ends_eV": {"r²SCAN": [1.05, 0.67]}, "top_over_the_lowest_form_eV": {"r²SCAN": 2.43}}, {"hop": 3, "between_forms": ["G", "A"], "atoms_that_move_A": [["N", 0.64]], "N_at_the_top": {"height_A": 1.11, "neighbours_A": {"N": [1.47]}, "next_atom_beyond_those_A": 2.04, "Voronoi_volume_A3": 9.6, "Bader_charge_e": -1.14}, "top": "Its higher end, as no barrier was found between the two.", "top_over_its_two_ends_eV": {"r²SCAN": [0.0, 2.87]}, "top_over_the_lowest_form_eV": {"r²SCAN": 2.87}}, {"hop": 4, "between_forms": ["D", "H"], "atoms_that_move_A": [["N", 1.51]], "N_at_the_top": {"height_A": 0.4, "neighbours_A": {"N": [1.38]}, "next_atom_beyond_those_A": 1.89, "Voronoi_volume_A3": 8.4, "Bader_charge_e": -0.83}, "top": "Its higher end, as no barrier was found between the two.", "top_over_its_two_ends_eV": {"r²SCAN": [1.38, 0.0]}, "top_over_the_lowest_form_eV": {"r²SCAN": 3.15}}, {"hop": 5, "between_forms": ["H", "G"], "atoms_that_move_A": [["N", 1.95], ["N", 1.76]], "N_at_the_top": {"height_A": 1.09, "neighbours_A": {"N": [1.36]}, "next_atom_beyond_those_A": 1.98, "Voronoi_volume_A3": 8.1, "Bader_charge_e": -1.04}, "top_over_its_two_ends_eV": {"r²SCAN": [0.45, 0.72]}, "top_over_the_lowest_form_eV": {"r²SCAN": 3.59}}], "lowest_route_along_[1-10]": {"hops_in_a_repeat": 2, "repeat_A": {"[1-10]": 2.99, "[11-1]": 0.0}, "highest_hop": 1, "migration_barrier_eV": {"r²SCAN": 1.66, "PBEsol": 1.56, "RPBE": 1.49}}, "lowest_route_along_[11-1]": {"hops_in_a_repeat": 5, "repeat_A": {"[1-10]": 0.0, "[11-1]": 7.33}, "highest_hop": 5, "migration_barrier_eV": {"r²SCAN": 3.59, "PBEsol": 3.18, "RPBE": 3.12}}}], "result": {"in the perfect crystal": {"migration_barrier_eV": {"r²SCAN": 1.24, "PBEsol": 1.22, "RPBE": 1.18}}, "along [1-10]": {"migration_barrier_eV": {"r²SCAN": 1.66, "PBEsol": 1.56, "RPBE": 1.49}}, "along [11-1]": {"migration_barrier_eV": {"r²SCAN": 3.59, "PBEsol": 3.18, "RPBE": 3.12}}, "segregation_energy_eV_negative_if_bound": {"r²SCAN": -4.51, "PBEsol": -4.15, "RPBE": -4.06}, "easiest_top_over_the_lowest_state_in_the_perfect_crystal_eV": {"r²SCAN": -2.85, "PBEsol": -2.6, "RPBE": -2.57}, "easiest_direction_less_the_perfect_crystal_eV": {"r²SCAN": 0.42, "PBEsol": 0.34, "RPBE": 0.31}, "agreement": "The methods agree on the sign. In r²SCAN, PBEsol and RPBE the migration barrier is higher along the boundary. They span 0.11 eV, or 26% of the largest.", "with_the_segregation_energy_counted": {"about": "That difference plus the segregation energy is the change in the activation energy of the flux that this defect carries, while it's dilute and in equilibrium with the perfect crystal. A strongly bound one soon fills its sites, and then gains less. Another defect may carry more.", "easiest_direction_less_the_perfect_crystal_eV": {"r²SCAN": -4.09, "PBEsol": -3.82, "RPBE": -3.75}, "agreement": "The methods agree on the sign. In r²SCAN, PBEsol and RPBE that flux has a lower activation energy along the boundary. They span 0.34 eV, or 8% of the largest."}, "log10_rates": {"about": "The common logarithm of (kT/h) exp(−E/kT), per second, with that migration barrier as E. The prefactor is assumed, and entropies and correlation are left out, so it may be off by a few powers of ten. It's for a defect that is already there.", "at_100_C": {"easiest direction": {"r²SCAN": -9.5, "PBEsol": -8.2, "RPBE": -7.2, "spread": 2.3}, "perfect crystal": {"r²SCAN": -3.9, "PBEsol": -3.6, "RPBE": -3.0, "spread": 0.9}}, "at_400_C": {"easiest direction": {"r²SCAN": 0.7, "PBEsol": 1.5, "RPBE": 2.0, "spread": 1.3}, "perfect crystal": {"r²SCAN": 3.9, "PBEsol": 4.0, "RPBE": 4.3, "spread": 0.4}}}}, "structures": {"of": "the N interstitial, at the boundary, relaxed in r²SCAN", "cell_A": [[5.9852, 7.3304, 0.0], [-5.9852, 7.3304, 0.0], [0.0, 0.0, 26.7566]], "boundary_at_z_A": 13.38, "symbols": "Ti Ti Ti Ti Ti Ti Ti Ti Ti Ti Ti Ti Ti Ti Ti Ti Ti Ti Ti Ti N N N N N N N N N N N N N N N N N N N N Ti Ti Ti Ti Ti Ti Ti Ti Ti Ti Ti Ti Ti Ti Ti Ti Ti Ti Ti Ti Ti Ti Ti Ti Ti Ti Ti Ti Ti Ti Ti Ti Ti Ti Ti Ti Ti Ti Ti Ti Ti Ti Ti Ti Ti Ti Ti Ti Ti Ti Ti Ti Ti Ti Ti Ti Ti Ti Ti Ti Ti Ti Ti Ti Ti Ti Ti Ti Ti Ti Ti Ti Ti Ti Ti Ti Ti Ti Ti Ti Ti Ti Ti Ti Ti Ti Ti Ti Ti Ti Ti Ti Ti Ti Ti Ti Ti Ti Ti Ti N N N N N N N N N N N N N N N N N N N N N N N N N N N N N N N N N N N N N N N N N N N N N N N N N N N N N N N N N N N N N N N N N N N N N N N N N N N N N N N N N N N N N N N N N N N N N N N N N N N N N", "lowest_form_A": [[-2.24, 11.2, 0.0], [-0.75, 8.59, 1.25], [-2.24, 13.46, 1.82], [-2.24, 13.46, 24.94], [-0.75, 8.59, 25.5], [0.75, 3.87, 0.0], [2.24, 1.26, 1.25], [0.75, 6.13, 1.82], [0.75, 6.13, 24.94], [2.24, 1.26, 25.5], [0.75, 11.2, 0.0], [2.24, 8.59, 1.25], [0.75, 13.46, 1.82], [0.75, 13.46, 24.94], [2.24, 8.59, 25.5], [3.74, 11.2, 0.0], [5.24, 8.59, 1.25], [3.74, 13.46, 1.82], [3.74, 13.46, 24.94], [5.24, 8.59, 25.5], [-2.24, 7.58, 0.0], [-0.75, 12.22, 1.2], [-2.24, 9.83, 1.9], [-2.24, 9.83, 24.85], [-0.75, 12.22, 25.56], [0.75, 0.25, 0.0], [2.24, 4.88, 1.2], [0.75, 2.5, 1.9], [0.75, 2.5, 24.85], [2.24, 4.88, 25.56], [0.75, 7.58, 0.0], [2.24, 12.22, 1.2], [0.75, 9.83, 1.9], [0.75, 9.83, 24.85], [2.24, 12.22, 25.56], [3.74, 7.58, 0.0], [5.24, 12.22, 1.2], [3.74, 9.83, 1.9], [3.74, 9.83, 24.85], [5.24, 12.22, 25.56], [-0.75, 11.0, 2.78], [-2.24, 8.56, 3.69], [-0.75, 13.46, 4.48], [-2.24, 11.0, 5.4], [-0.75, 8.56, 6.24], [-2.24, 13.42, 7.09], [-0.75, 10.99, 7.94], [-2.25, 8.53, 8.86], [-0.75, 13.43, 9.66], [-2.23, 10.98, 10.56], [-0.74, 8.53, 11.51], [-2.26, 13.4, 12.11], [-0.77, 10.76, 13.38], [-2.26, 13.4, 14.65], [-0.74, 8.53, 15.24], [-2.23, 10.98, 16.19], [-0.75, 13.43, 17.1], [-2.25, 8.53, 17.9], [-0.75, 10.99, 18.81], [-2.24, 13.42, 19.67], [-0.75, 8.56, 20.52], [-2.24, 11.0, 21.36], [-0.75, 13.46, 22.28], [-2.24, 8.56, 23.07], [-0.75, 11.0, 23.98], [2.25, 3.67, 2.78], [0.75, 1.23, 3.69], [2.24, 6.13, 4.48], [0.75, 3.67, 5.4], [2.24, 1.24, 6.24], [0.75, 6.09, 7.09], [2.24, 3.66, 7.94], [0.75, 1.19, 8.86], [2.24, 6.12, 9.64], [0.75, 3.65, 10.52], [2.25, 1.18, 11.5], [0.75, 6.06, 12.11], [2.18, 3.36, 13.38], [0.75, 6.06, 14.65], [2.25, 1.18, 15.25], [0.75, 3.65, 16.24], [2.24, 6.11, 17.12], [0.75, 1.18, 17.9], [2.24, 3.66, 18.82], [0.75, 6.09, 19.67], [2.24, 1.23, 20.52], [0.75, 3.66, 21.36], [2.24, 6.13, 22.28], [0.75, 1.23, 23.07], [2.25, 3.67, 23.98], [2.24, 11.0, 2.78], [0.75, 8.56, 3.68], [2.24, 13.46, 4.48], [0.75, 11.0, 5.4], [2.25, 8.56, 6.24], [0.75, 13.43, 7.1], [2.24, 10.99, 7.94], [0.75, 8.55, 8.85], [2.24, 13.43, 9.66], [0.75, 10.98, 10.59], [2.24, 8.53, 11.51], [0.75, 13.4, 12.12], [2.26, 10.76, 13.38], [0.75, 13.4, 14.64], [2.24, 8.53, 15.24], [0.75, 10.98, 16.17], [2.24, 13.43, 17.1], [0.75, 8.54, 17.91], [2.24, 10.99, 18.81], [0.75, 13.42, 19.66], [2.25, 8.56, 20.52], [0.75, 11.0, 21.36], [2.24, 13.46, 22.28], [0.75, 8.56, 23.07], [2.25, 11.0, 23.98], [5.24, 11.0, 2.78], [3.74, 8.56, 3.69], [5.24, 13.46, 4.48], [3.74, 11.0, 5.4], [5.24, 8.56, 6.24], [3.73, 13.42, 7.09], [5.23, 10.99, 7.94], [3.74, 8.53, 8.86], [5.24, 13.45, 9.63], [3.73, 10.98, 10.56], [5.23, 8.51, 11.5], [3.75, 13.4, 12.11], [5.3, 10.7, 13.38], [3.75, 13.4, 14.65], [5.23, 8.51, 15.25], [3.72, 10.98, 16.19], [5.24, 13.44, 17.12], [3.74, 8.53, 17.9], [5.23, 10.99, 18.82], [3.73, 13.42, 19.67], [5.24, 8.56, 20.52], [3.74, 11.0, 21.36], [5.24, 13.46, 22.28], [3.74, 8.56, 23.07], [5.24, 11.0, 23.98], [-0.75, 14.65, 2.79], [-2.24, 12.24, 3.64], [-0.75, 9.78, 4.53], [-2.24, 14.66, 5.38], [-0.75, 12.22, 6.22], [-2.24, 9.76, 7.12], [-0.75, 7.34, 7.94], [-2.24, 12.21, 8.8], [-0.75, 9.75, 9.71], [-2.24, 7.33, 10.55], [-0.75, 12.16, 11.46], [-2.25, 9.77, 12.16], [-0.75, 14.38, 13.38], [-2.24, 9.77, 14.6], [-0.75, 12.15, 15.3], [-2.24, 7.33, 16.21], [-0.75, 9.75, 17.05], [-2.24, 12.21, 17.95], [-0.75, 7.33, 18.82], [-2.24, 9.76, 19.64], [-0.75, 12.22, 20.53], [-2.24, 14.66, 21.37], [-0.75, 9.78, 22.22], [-2.24, 12.24, 23.12], [-0.75, 14.65, 23.96], [2.24, 7.32, 2.79], [0.75, 4.91, 3.64], [2.24, 2.45, 4.54], [0.75, 7.33, 5.38], [2.25, 4.89, 6.22], [0.75, 2.43, 7.12], [2.24, -0.0, 7.95], [0.75, 4.88, 8.8], [2.25, 2.41, 9.7], [0.75, -0.0, 10.56], [2.28, 4.86, 11.32], [0.75, 2.38, 12.13], [2.25, 7.06, 13.38], [0.75, 2.38, 14.62], [2.28, 4.86, 15.44], [0.75, -0.01, 16.2], [2.25, 2.41, 17.06], [0.75, 4.88, 17.96], [2.24, -0.01, 18.8], [0.75, 2.43, 19.64], [2.25, 4.89, 20.54], [0.75, 7.33, 21.37], [2.24, 2.45, 22.22], [0.75, 4.91, 23.12], [2.24, 7.32, 23.96], [2.24, 14.65, 2.79], [0.75, 12.24, 3.64], [2.24, 9.78, 4.53], [0.75, 14.66, 5.39], [2.24, 12.22, 6.22], [0.75, 9.77, 7.11], [2.25, 7.34, 7.94], [0.75, 12.2, 8.81], [2.24, 9.75, 9.71], [0.75, 7.35, 10.52], [2.25, 12.16, 11.46], [0.75, 9.77, 12.17], [2.25, 14.38, 13.38], [0.75, 9.77, 14.59], [2.25, 12.15, 15.3], [0.75, 7.35, 16.24], [2.24, 9.75, 17.05], [0.75, 12.2, 17.94], [2.25, 7.33, 18.82], [0.75, 9.77, 19.65], [2.24, 12.22, 20.53], [0.75, 14.66, 21.37], [2.24, 9.78, 22.22], [0.75, 12.24, 23.12], [2.24, 14.65, 23.96], [5.24, 14.65, 2.79], [3.74, 12.24, 3.64], [5.24, 9.78, 4.54], [3.74, 14.66, 5.38], [5.24, 12.22, 6.22], [3.74, 9.76, 7.12], [5.24, 7.33, 7.95], [3.74, 12.21, 8.8], [5.23, 9.74, 9.7], [3.74, 7.33, 10.55], [5.2, 12.19, 11.32], [3.74, 9.77, 12.16], [5.23, 14.39, 13.38], [3.74, 9.77, 14.6], [5.2, 12.18, 15.44], [3.74, 7.33, 16.21], [5.23, 9.74, 17.06], [3.74, 12.21, 17.95], [5.24, 7.32, 18.8], [3.74, 9.76, 19.64], [5.24, 12.22, 20.54], [3.74, 14.66, 21.37], [5.24, 9.78, 22.22], [3.74, 12.24, 23.12], [5.24, 14.65, 23.97], [0.75, 4.64, 13.38]], "top_of_the_easiest_route_A": [[-2.24, 11.2, 0.0], [-0.75, 8.59, 1.25], [-2.24, 13.46, 1.82], [-2.24, 13.46, 24.94], [-0.75, 8.59, 25.5], [0.75, 3.87, 0.0], [2.24, 1.26, 1.25], [0.75, 6.13, 1.82], [0.75, 6.13, 24.94], [2.24, 1.26, 25.5], [0.75, 11.2, 0.0], [2.24, 8.59, 1.25], [0.75, 13.46, 1.82], [0.75, 13.46, 24.94], [2.24, 8.59, 25.5], [3.74, 11.2, 0.0], [5.24, 8.59, 1.25], [3.74, 13.46, 1.82], [3.74, 13.46, 24.94], [5.24, 8.59, 25.5], [-2.24, 7.58, 0.0], [-0.75, 12.22, 1.2], [-2.24, 9.83, 1.9], [-2.24, 9.83, 24.85], [-0.75, 12.22, 25.56], [0.75, 0.25, 0.0], [2.24, 4.88, 1.2], [0.75, 2.5, 1.9], [0.75, 2.5, 24.85], [2.24, 4.88, 25.56], [0.75, 7.58, 0.0], [2.24, 12.22, 1.2], [0.75, 9.83, 1.9], [0.75, 9.83, 24.85], [2.24, 12.22, 25.56], [3.74, 7.58, 0.0], [5.24, 12.22, 1.2], [3.74, 9.83, 1.9], [3.74, 9.83, 24.85], [5.24, 12.22, 25.56], [-0.75, 11.0, 2.78], [-2.24, 8.56, 3.69], [-0.75, 13.46, 4.48], [-2.24, 11.0, 5.39], [-0.75, 8.56, 6.24], [-2.23, 13.43, 7.08], [-0.74, 10.99, 7.94], [-2.24, 8.52, 8.85], [-0.76, 13.43, 9.68], [-2.24, 10.98, 10.53], [-0.74, 8.53, 11.5], [-2.36, 13.35, 12.13], [-0.76, 10.76, 13.38], [-2.35, 13.35, 14.63], [-0.74, 8.53, 15.26], [-2.24, 10.98, 16.22], [-0.76, 13.43, 17.08], [-2.24, 8.52, 17.9], [-0.74, 10.99, 18.82], [-2.23, 13.43, 19.68], [-0.75, 8.56, 20.52], [-2.24, 11.0, 21.36], [-0.75, 13.46, 22.28], [-2.24, 8.56, 23.07], [-0.75, 11.0, 23.98], [2.24, 3.67, 2.78], [0.75, 1.23, 3.69], [2.24, 6.13, 4.48], [0.75, 3.66, 5.39], [2.24, 1.23, 6.24], [0.74, 6.1, 7.08], [2.24, 3.66, 7.92], [0.74, 1.18, 8.86], [2.23, 6.13, 9.61], [0.75, 3.64, 10.51], [2.24, 1.17, 11.45], [0.73, 6.05, 12.08], [2.23, 3.2, 13.38], [0.73, 6.05, 14.68], [2.24, 1.18, 15.3], [0.75, 3.64, 16.24], [2.23, 6.13, 17.14], [0.74, 1.18, 17.9], [2.24, 3.66, 18.83], [0.74, 6.1, 19.68], [2.24, 1.23, 20.52], [0.75, 3.66, 21.36], [2.24, 6.13, 22.28], [0.75, 1.23, 23.07], [2.25, 3.67, 23.98], [2.25, 11.0, 2.77], [0.75, 8.56, 3.68], [2.24, 13.46, 4.48], [0.75, 11.0, 5.4], [2.24, 8.56, 6.24], [0.74, 13.42, 7.1], [2.25, 11.0, 7.95], [0.75, 8.56, 8.85], [2.24, 13.42, 9.67], [0.75, 10.98, 10.58], [2.27, 8.53, 11.64], [0.74, 13.39, 12.13], [2.23, 10.82, 13.38], [0.74, 13.4, 14.63], [2.27, 8.53, 15.12], [0.75, 10.98, 16.18], [2.24, 13.43, 17.09], [0.75, 8.56, 17.91], [2.25, 11.0, 18.8], [0.74, 13.42, 19.66], [2.24, 8.56, 20.51], [0.75, 11.0, 21.36], [2.24, 13.46, 22.28], [0.75, 8.56, 23.07], [2.25, 11.0, 23.98], [5.24, 11.0, 2.78], [3.74, 8.56, 3.69], [5.24, 13.46, 4.48], [3.74, 11.0, 5.4], [5.24, 8.56, 6.24], [3.74, 13.42, 7.1], [5.23, 10.99, 7.93], [3.74, 8.55, 8.87], [5.22, 13.43, 9.63], [3.74, 10.99, 10.56], [5.23, 8.48, 11.58], [3.75, 13.4, 12.12], [5.21, 10.73, 13.38], [3.75, 13.4, 14.64], [5.23, 8.48, 15.18], [3.74, 10.99, 16.19], [5.22, 13.43, 17.12], [3.74, 8.55, 17.89], [5.23, 10.99, 18.83], [3.74, 13.42, 19.66], [5.24, 8.56, 20.51], [3.74, 11.0, 21.36], [5.24, 13.46, 22.28], [3.74, 8.56, 23.07], [5.24, 11.0, 23.98], [-0.75, 14.65, 2.79], [-2.24, 12.24, 3.64], [-0.75, 9.78, 4.53], [-2.24, 14.66, 5.38], [-0.75, 12.22, 6.22], [-2.24, 9.76, 7.11], [-0.75, 7.33, 7.95], [-2.24, 12.22, 8.78], [-0.75, 9.75, 9.7], [-2.24, 7.32, 10.55], [-0.78, 12.16, 11.46], [-2.24, 9.75, 12.14], [-0.74, 14.41, 13.38], [-2.24, 9.76, 14.62], [-0.78, 12.16, 15.29], [-2.24, 7.32, 16.2], [-0.75, 9.75, 17.05], [-2.24, 12.22, 17.98], [-0.74, 7.33, 18.81], [-2.24, 9.76, 19.65], [-0.75, 12.22, 20.54], [-2.24, 14.66, 21.38], [-0.75, 9.78, 22.22], [-2.24, 12.24, 23.12], [-0.75, 14.65, 23.97], [2.24, 7.32, 2.79], [0.75, 4.91, 3.64], [2.24, 2.45, 4.53], [0.75, 7.33, 5.38], [2.24, 4.9, 6.21], [0.74, 2.43, 7.11], [2.24, -0.01, 7.96], [0.74, 4.88, 8.78], [2.24, 2.4, 9.68], [0.73, -0.01, 10.56], [2.26, 4.85, 11.12], [0.75, 2.43, 12.14], [2.33, 7.38, 13.38], [0.75, 2.43, 14.61], [2.26, 4.86, 15.64], [0.73, -0.01, 16.19], [2.24, 2.4, 17.08], [0.74, 4.88, 17.98], [2.24, -0.01, 18.8], [0.74, 2.43, 19.64], [2.24, 4.9, 20.54], [0.75, 7.33, 21.38], [2.24, 2.45, 22.22], [0.75, 4.91, 23.12], [2.24, 7.32, 23.97], [2.24, 14.65, 2.79], [0.75, 12.24, 3.64], [2.24, 9.78, 4.53], [0.75, 14.66, 5.39], [2.24, 12.23, 6.22], [0.75, 9.77, 7.11], [2.25, 7.34, 7.93], [0.74, 12.21, 8.81], [2.24, 9.76, 9.71], [0.76, 7.35, 10.54], [2.24, 12.16, 11.46], [0.74, 9.78, 12.17], [2.25, 14.36, 13.38], [0.75, 9.78, 14.59], [2.24, 12.16, 15.3], [0.76, 7.36, 16.22], [2.24, 9.76, 17.05], [0.75, 12.21, 17.94], [2.25, 7.34, 18.83], [0.75, 9.77, 19.65], [2.24, 12.23, 20.54], [0.75, 14.66, 21.37], [2.24, 9.79, 22.23], [0.75, 12.24, 23.12], [2.24, 14.65, 23.97], [5.24, 14.65, 2.79], [3.74, 12.24, 3.64], [5.24, 9.78, 4.54], [3.74, 14.66, 5.39], [5.24, 12.22, 6.22], [3.74, 9.76, 7.12], [5.23, 7.32, 7.96], [3.74, 12.2, 8.81], [5.23, 9.74, 9.7], [3.73, 7.33, 10.58], [5.24, 12.15, 11.44], [3.75, 9.79, 12.17], [5.26, 14.35, 13.38], [3.75, 9.79, 14.59], [5.24, 12.15, 15.32], [3.73, 7.34, 16.18], [5.23, 9.74, 17.05], [3.74, 12.2, 17.95], [5.23, 7.33, 18.8], [3.74, 9.76, 19.64], [5.24, 12.22, 20.54], [3.74, 14.66, 21.37], [5.24, 9.78, 22.22], [3.74, 12.24, 23.12], [5.24, 14.65, 23.97], [1.72, 5.01, 13.38]]}, "run_times": ["search for forms and paths on the learned potential PET-MAD, 2 runs (129 to 241 atoms): 46 to 13,602 s each on 16 vCPUs (AMD EPYC, Intel Xeon).", "r²SCAN relaxations of forms, paths and saddles in the DFT code, 29 runs (241 atoms): 203 to 3,948 s each on 16 vCPUs (AMD EPYC, AMD EPYC 9755, Intel Xeon, Intel Xeon 6975P-C, Intel Xeon Platinum 8488C).", "search for forms and paths on the learned potential PET-MAD, 26 runs (129 to 241 atoms): 2 to 6,785 s each on 8 vCPUs (AMD EPYC, Intel Xeon).", "r²SCAN single point, with a search for lower electronic states, in the DFT code, 16 runs (129 to 241 atoms): 29 to 67 s each on one H100.", "PBEsol stresses of the perfect crystal, for its lattice, in the DFT code (2 atoms): 5 s on 16 vCPUs (AMD EPYC).", "PBEsol single point, with a search for lower electronic states, in the DFT code, 6 runs (129 to 241 atoms): 19 to 38 s each on one H100.", "RPBE stresses of the perfect crystal, for its lattice, in the DFT code (2 atoms): 5 s on 16 vCPUs (AMD EPYC).", "RPBE single point, with a search for lower electronic states, in the DFT code, 6 runs (129 to 241 atoms): 18 to 41 s each on one H100.", "r²SCAN single point, with a search for lower electronic states, in the DFT code, in which at least one calculation stopped for want of memory (240 atoms): 1,612 s on 16 vCPUs (AMD EPYC).", "r²SCAN single point, with a search for lower electronic states, in the DFT code (240 atoms): 59 s on one H200.", "PBEsol single point, with a search for lower electronic states, in the DFT code, 2 runs (128 to 240 atoms): 151 to 1,224 s each on 16 vCPUs (AMD EPYC).", "RPBE single point, with a search for lower electronic states, in the DFT code, 2 runs (128 to 240 atoms): 141 to 1,173 s each on 16 vCPUs (AMD EPYC).", "r²SCAN relaxations of forms, paths and saddles in the DFT code, 9 runs (129 atoms): 230 to 3,890 s each on 8 vCPUs (Intel Xeon).", "r²SCAN relaxations of forms, paths and saddles in the DFT code, 5 runs (129 atoms): 23 to 41 s each on one H100.", "force constants on the learned potential PET-MAD, from which DFT's optimiser starts, 2 runs (129 atoms): 42 to 43 s each on 8 vCPUs (AMD EPYC 9755).", "r²SCAN single point, with a search for lower electronic states, in the DFT code (128 atoms): 316 s on 16 vCPUs (AMD EPYC)."]}